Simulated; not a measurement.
{"formula": "PbSnTe2", "space_group": "R3m", "property": "point defect", "of": {"defect": "V on Sn's site"}, "method": {"name": "HSE06 supercell at one k-point, with the atoms held where r²SCAN+rVV10 left them after a search in PBEsol, and corrected for its size", "program": "VASP 6.6.1, with our DFT code for the band gap and the permittivities, and pydefect 0.10.1 for the correction", "known_error": "Twelve levels of V to Ni in five semiconductors, none an oxide or halide, lay 0.2 eV too near the valence band on average and up to 0.75."}, "notes": ["Charges from +3 to −1 were calculated, in a supercell of 48 atoms whose images lie 12.2 Å apart. There, at one mean-value k-point, away from Γ, VASP relaxed 27 defect structures with PBEsol, and then, with r²SCAN+rVV10, the best at each charge that the defect held. A relaxation stops, often at its first step in the second functional, once it is predicted to gain under 4 meV more in the first or 8 meV in the second, and that gain is counted. One that runs out of steps may have up to 50 meV left. The size correction (after Kumagai and Oba) uses a static permittivity of 37 to 45 by axis.", "Where V has a partly filled d or f shell, its levels are less sure, since its structures and spins come from semilocal functionals, and a hybrid too can misplace such a shell.", "Only the nearest neighbours are listed, so longer bonds may be left out.", "The remaining notes are on the crystal's structure and ground state.", "Without spin–orbit coupling, the gap in r²SCAN+rVV10 of a compound of Pb, Bi or Po can be far wider than the real one, as it is in PbTe and Bi₂Te₃.", "With spin–orbit coupling a gap in r²SCAN+rVV10 is usually too narrow, so it needn't be nearer the real one than the gap without."], "caution": "Some of these results are doubtful; see the notes after them.", "structure": {"cell": {"a": 4.42, "c": 24.235}, "sites": [["Pb", "3a", 0, 0, 0], ["Sn", "3a", 0, 0, 0.172], ["Te", "3a", 0, 0, 0.5937], ["Te", "3a", 0, 0, 0.7713]], "relaxed_in": "r²SCAN+rVV10", "starting_structure": "a calculated one from the Alexandria database"}, "values": {"host_band_gap_eV": 0.53}, "ground_state": {"method": "r²SCAN+rVV10", "program": "our DFT code", "energy_above_hull_meV_per_atom": 58, "magnetic_order": "none"}, "notes_on_the_results": {"notes": ["VASP then ran HSE06 on four of the defect's structures and on the perfect cell, with the atoms held. Those are the states that were stable in r²SCAN or might become so, with any other spin that lay lowest in PBEsol but that neither of the two could hold, and the hybrid hasn't tested any other charge. The valence-band top is the perfect cell's highest level, moved by r²SCAN's step from its k-point to the true top, and the gap of 0.5 eV is HSE06's by our DFT code. Spin–orbit coupling is left out, and may narrow that gap by up to about 1 eV.", "The defect is neutral at every Fermi level, with no level found in the gap. No positive state was found to be stable in the gap. No negative state was found to be stable in the gap.", "Counting from the valence-band top, the study from r²SCAN+rVV10's energies, in the same gap, has no level in the gap.", "At a charge of 0, with three unpaired electrons and 93% of the atoms' spin on one V, it has 6 Te at 2.88 to 3.08 Å, where Sn had 6 Te at 3.03 to 3.33 Å.", "In HSE06 some of the charge is in a band at a charge of +3, +2 and +1, so those are left out.", "These further numbers aren't settled. A state at a charge of +1 isn't counted, since some of the charge is in a band. If it is counted, then by HSE06's own states, at +3, +2, +1 and 0, (+1/0) lies 0.01 eV above the valence-band top. The energy of so spread a hole depends on the cell. At its one k-point, the perfect crystal's highest filled level lies 0.02 eV below the valence-band top, and the hole gains up to 0.08 eV by exchange with itself.", "The remaining notes are on the crystal's structure and ground state.", "Another structure of this formula, one from the Materials Project in space group R-3m, lies 53 meV per atom below the crystal."]}, "run_times": {"this_property": ["Our DFT code, r²SCAN single point, 2 runs (4 atoms): 5 s (75 k-points) and 8 s (338 k-points) on 4 vCPUs (AMD EPYC).", "Our DFT code, r²SCAN single point with band energies, 5 runs (4 atoms, 196 k-points): from 5 s (bands at 4 k-points) to 13 s (bands at 99 k-points) on 4 vCPUs (AMD EPYC), summing to 41 s.", "Our DFT code, HSE06 single point with band energies (4 atoms, 108 k-points, bands at 9 k-points): 86 s on 16 vCPUs (AMD EPYC).", "Our DFT code, r²SCAN DFPT Γ-point phonons, permittivity and Born charges with their ground state (4 atoms, 196 k-points, 784-point k-mesh for the density and further k-points of its own for the field's response): 44 s on 16 vCPUs (AMD EPYC).", "pydefect, finite-size charge corrections, 31 runs: 2 to 4 s each on 4 vCPUs, summing to 78 s.", "Its runs, timed or not, include those on the perfect crystal, and the semilocal search for the defect's structures."]}}